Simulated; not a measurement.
{"formula": "CaSi(BO3)2", "space_group": "R-3", "property": "point defect", "of": {"defect": "Al on Si's site"}, "method": {"name": "r²SCAN supercell at one k-point, searched from several starting structures in PBEsol, relaxed in VASP, given its energies by single points in our DFT code, corrected for its size, and set against HSE06's band edges", "program": "VASP 6.6.1 for the supercells' structures, with our DFT code for their energies, our DFT code for the band edges and the permittivity, and pydefect 0.10.1 for the correction", "known_error": "Twenty-four acceptors' levels were 0.26 eV from measured ones on average, and mostly too deep, and localised holes were up to 0.8 eV too deep; formation energies were 0.5 eV off for Schottky and Frenkel pairs, nearly all in halides, and a like calculation of neutral oxygen vacancies was 0.8 eV off. All those tests but the oxygen vacancies' had VASP's energies for the supercells, and not our DFT code's. The cells weren't relaxed again in our DFT code, which would usually change the energies only slightly. A capture's relaxation and emission peak are more sensitive to that."}, "notes": ["Charges from +3 to −1 were calculated, in a supercell of 110 atoms whose images lie 10.6 Å apart. There, at one mean-value k-point, away from Γ, VASP relaxed 17 defect structures with PBEsol, and then, with r²SCAN, the best at each charge that the defect held. A relaxation stops, often at its first step in the second functional, once it is predicted to gain under 4 meV more in the first or 8 meV in the second, and that gain is counted. One that runs out of steps may have up to 50 meV left. The size correction (after Kumagai and Oba) uses a static permittivity of 7.3 to 9.0 by axis.", "The remaining notes are on the crystal's structure and ground state.", "The gap in r²SCAN is typically 20 to 30% too narrow, by our tests."], "caution": "Some of these results are doubtful; see the notes after them.", "structure": {"cell": {"a": 4.616, "c": 15.314}, "sites": [["Ca", "3a", 0, 0, 0], ["Si", "3b", 0, 0, 0.5], ["B", "6c", 0, 0, 0.2307], ["O", "18f", 0.0102, 0.4048, 0.9016]], "relaxed_in": "r²SCAN", "starting_structure": "a calculated one from the Open Quantum Materials Database"}, "values": {"host_band_gap_eV": 7.85, "stable_charges": null, "transition_levels": [{"charges": "+2/+1", "above_valence_band_eV": null, "below_conduction_band_eV": null}, {"charges": "+1/0", "above_valence_band_eV": null, "below_conduction_band_eV": null}, {"charges": "0/-1", "above_valence_band_eV": 1.76, "below_conduction_band_eV": 6.1, "kind": "hole localised at the defect"}], "formation_energy_with_fermi_level_at_valence_band_top_eV": {"+2": null, "+1": null, "0": 1.04, "-1": 2.8}, "formation_energy_with_fermi_level_in_mid_gap_eV": -1.13, "growth_for_these_energies": {"favours_the_defect": "most", "chemical_potentials_from_elements_at_0_K_eV": {"Al": -6.74, "Si": -6.95}, "in_equilibrium_with": ["the phases into which the crystal would decompose, in its place", "O₂ gas at 1000 K and 1 bar", "solid CaB₂O₄ from the Materials Project", "solid CaSi₂B₂O₈ from the Materials Project", "solid Ca₂B₆O₁₁ from the Materials Project", "solid Ca₃Al₂Si₃O₁₂ from the Materials Project"]}, "unpaired_electrons": {"+2": null, "+1": 0, "0": 1, "-1": 0}, "capture_of_a_carrier": {"charge_before": 0, "captures": "electron", "zero_phonon_line_eV": 6.09, "relaxation_energy_eV": 1.4, "mean_phonon_energy_meV": 96, "huang_rhys_factor": 14.6, "classical_barrier_to_nonradiative_capture_eV": 3.94, "emission_peak_if_radiative_eV": 4.7, "emission_width_at_300_K_eV": 0.88}}, "ground_state": {"method": "r²SCAN", "program": "our DFT code", "energy_above_hull_meV_per_atom": 68, "magnetic_order": "none"}, "notes_on_the_results": {"notes": ["Aligned by the mean electrostatic potential, HSE06's valence-band top lies 0.89 eV below r²SCAN's, and its conduction-band bottom 0.22 eV above r²SCAN's, whose gap is 6.74 eV with the supercell's settings. Unless it is said below, a deep level stays put while those edges move, so its depth changes by that edge's shift.", "The formation energies and levels are from single points in our DFT code with r²SCAN, at the same k-point, on the structures that VASP relaxed: the perfect cell's and the defect's at charges of +3, +2, +1, 0 and −1, and also as the trapped hole distorts it. The elements' energies are our DFT code's too, as the chemical potentials are. The structures, the spins, the orbitals that decide which states count and the relaxation that follows a capture are VASP's. So are r²SCAN's own gap and band edges above, and the energy by which the perfect crystal traps a carrier, which therefore compares only roughly with the energies here.", "At the level (0/−1) the hole is localised on a single O (one with 1 Al, 1 B and 1 Ca neighbours). Its energy is taken from the orbital that it empties, in the distorted cell with that orbital filled, since r²SCAN would spread it out, and moves with the valence-band top from r²SCAN to HSE06.", "At a charge of −1, it has 6 O at 1.89 Å, where Si had 6 O at 1.79 Å. At a charge of +2, with one unpaired electron and 75% of the atoms' spin on two O, it has 5 O at 1.75 to 2.00 Å, where Si had 6 O at 1.79 Å (of which 1 O is now 2.32 Å away), and lies 0.4 Å off the site, and one O atom has moved 1.1 Å off its site, and two O have formed a bond of 1.46 Å. At a charge of 0 the defect has the localised hole. 68% of its orbital is on one O, with 17% on another O nearby. The first O's bond to B, of 1.35 Å, lengthens by 0.03 Å, its bond to Al, of 1.89 Å, lengthens by 0.21 Å, and its bond to Ca, of 2.31 Å, lengthens by 0.11 Å.", "These energies put the crystal 68 meV per atom above its competing phases of other formulas, so it is taken as level with them, which narrows the chemical potentials' range or fixes them.", "At a charge of 0 the defect can capture an electron from the conduction-band bottom, which frees 6.09 eV. The atoms then move, by 2.0 amu^½ Å in mass-weighted distance, and give 1.40 eV to phonons, so the emission peaks at 4.70 eV. Of that relaxation, 0.39 eV is the correction for the cell's size, mostly for the ions' polarisation beyond it. The motion and its forces are only those within the cell. By the forces that set off that motion, the phonons' mean energy is 96 meV, and so the Huang–Rhys factor is 15. That makes the band 0.86 eV wide at half its height in the cold, and 0.88 eV at 300 K. The two states' parabolas cross 3.9 eV up, which is the classical barrier to capture without light. Any error in HSE06's gap passes into these energies. Stiff modes rule the phonons' mean energy, so the Huang–Rhys factor is a lower bound. The electron is taken from its band's edge, though by this method it first traps itself in this crystal, by 1.11 eV, which would lower the zero-phonon line by as much. In our tests in GaN, this method's emission peaks were 0.15 to 0.9 eV too low.", "The closed shell at a charge of +1 came out unstable beside a stable open one, from whose structure it wasn't started. So a lower form or spin of it may have been missed, and its energy and levels aren't settled. By this method a hole also traps itself in the perfect crystal, by 0.94 eV, so no more than the rest of its depth binds it to the defect.", "These numbers aren't settled, and are only for information. With the Fermi level at the valence-band top, the formation energy came out at 0.70 eV at a charge of +1.", "O₂ is taken as no richer than at 1000 K and 1 bar, and all else is at 0 K. With the Fermi level less than 5.05 eV below the conduction-band bottom its energy is below zero, so it would form until it had pushed the Fermi level back. No growth is in equilibrium with so unstable a crystal. Its own atoms' chemical potentials are on average 0.07 eV higher than those that are used, and one element's may be many times that, which would shift the formation energies, but not the levels.", "Its structure at a charge of +1 isn't described here, and may differ by bonds that are broken or made. Only the nearest neighbours are listed, so longer bonds may be left out. HSE06 often makes so wide a gap too narrow, by a few tenths of an eV or, in the widest, by over 2 eV, so levels may lie further from one edge or both than is given, and one just inside the true gap may be missed. The edges' error also passes into the formation energies of charged states, and of those with a shallow or localised carrier.", "With two or more holes, this defect may have a lower structure than the search found, since two O atoms can then bond, and not every pair was tried. So the values that this is likeliest to change aren't given, and the others are for the structures that were found."]}, "run_times": {"this_property": ["Our DFT code, r²SCAN single point (10 atoms, 100 k-points): 5 s on 4 vCPUs (AMD EPYC).", "Our DFT code, HSE06 single point with band energies (10 atoms, 4×4×4 k-mesh, bands at 2 k-points): 29 s on 16 vCPUs (AMD EPYC).", "Our DFT code, r²SCAN single point with band energies (10 atoms, 200 k-points, bands at 4 k-points): 9 s on 4 vCPUs (AMD EPYC).", "Our DFT code, r²SCAN DFPT Γ-point phonons, permittivity and Born charges with their ground state (10 atoms, 100 k-points, further k-points of its own for the field's response): 13 s on 16 vCPUs (AMD EPYC).", "pydefect, finite-size charge corrections, 24 runs: 2 to 4 s each on 4 vCPUs, summing to 69 s.", "Our DFT code, r²SCAN single point, 7 runs (110 atoms, 1 k-point): from 22 s (charged cell) to 71 s (spin-polarised) on 4 vCPUs (Intel Xeon), summing to 4.5 min.", "Our DFT code, r²SCAN single point with band energies (10 atoms, 200 k-points, bands at 21 k-points): 16 s on 4 vCPUs (Intel Xeon).", "Its runs, timed or not, include those on the perfect crystal, and any on an element, but not those behind its hull of competing phases."]}}